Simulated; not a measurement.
{"property": "adsorption energy", "adsorbate": "RuO4", "adsorbate_name": "ruthenium tetroxide", "adsorbate_formula": "O4Ru", "surface": "bare C54-TiSi₂(001)", "series": ["Adsorption of RuO4 on bare silicides and aluminides, changing the compound"], "definition": "The energy of the slab with one adsorbate, less those of the relaxed clean slab and the free adsorbate, so that a negative one means binding. It has no zero-point, thermal or spin–orbit term.", "method": "Plane-wave PAW DFT, with a dipole correction and Gaussian smearing of 0.2 eV, extrapolated to none. r²SCAN+rVV10 relaxed the slabs at a cutoff of 570 eV with a shifted 2×2 mesh, and their energies are single points with a Γ-centred 3×3 mesh. rev-vdW-DF2, vdW-DF2 and optB88-vdW each relaxed the lowest structure and its references again, with no search of its own (so a looser form may be lower in it) and with the slab scaled to its own lattice, at 510 eV (570 for vdW-DF2 and optB88-vdW). The free adsorbate is in a box, at Γ with 0.01 eV of smearing. The DFT code's cutoffs are the middle of a smooth edge, and its single points have its search for lower electronic states. The slab's runs have no spin, and that with the adsorbate was tested for a magnetic state.", "slab": "The slab was cut from the bulk crystal, with 4 atomic layers. The lowest 2 are held at the bulk's places. Its cell has 32 Ti and 64 Si, and one adsorbate on one side, which is 0.64 per nm².", "search": "The learned potential PET-MAD with D3 and another learned potential proposed poses from 208 starts and 48 further moves. DFT took a few steps in 13 trials, and went on to relax 4. The search was for the whole molecule, and didn't look for its reactions, whose products may lie much lower. Starts were put in contact, so a barrier may lie between the gas and a structure here.", "known_errors": "This sort of face wasn't checked against measurements. On others r²SCAN+rVV10 mostly bound small adsorbates too strongly, with mean errors of 23% for atoms, radicals and CO on bare metals, 31% for other molecules there and 41% on bare conducting compounds. Against the RPA on its own structures, on Cu, Ru, Mo and TiN, r²SCAN+rVV10 bound molecules more strongly by 0.42 eV on average (44%, in 38 cases), and atoms and radicals by 0.45 eV (12%, in 17). rev-vdW-DF2 did so by 21% and 13%. In 70 random cases, two searches that were at least as thorough as this one differed by over 0.05 eV in five (by up to 1.2 eV, or about 50%), and in a sixth only one of them found a minimum with the molecule whole. So a lower structure is missed in a few per cent or more. In 25 cases, 1.3 to 2 times the area moved the energy by 0.02 eV on average (1%), and 0.19 at most. On ten metallic faces two more held layers moved CO's and O's energies by 0.06 eV on average (2%), and by 0.13 at most.", "notes": ["This four-layer slab takes a slight (2×1) distortion, which is calculated and not a measured one.", "The energies here count from a higher, metastable form."], "doubts": ["Some of these results are doubtful; see the notes after them."], "adsorption_energy_eV": {"r²SCAN+rVV10": -10.5, "rev-vdW-DF2": -9.59, "vdW-DF2": null, "optB88-vdW": -9.94}, "why_null": {"vdW-DF2": "The slab doesn't keep its form in that functional, where atoms of the clean one moved by up to 1.8 Å."}, "agreement": "The 3 functionals agree on the sign. They span 0.91 eV, or 9% of r²SCAN+rVV10's value.", "lower_product_from_another_start": {"about": "So in r²SCAN+rVV10 the whole adsorbate is at best metastable. The barrier to this wasn't calculated and may be high, and other products may lie lower.", "binding": "It is split into O3Ru (bonded to the surface's Si and Ti) and O (bonded to the surface's Si and Ti). Within the adsorbate 1 Ru–O bond opened. Within the slab 6 Si–Si and 4 Si–Ti bonds opened and 2 Si–Ti and 4 Si–Si bonds formed.", "energy_from_the_same_zero_eV": {"r²SCAN+rVV10": -11.06, "rev-vdW-DF2": -9.96, "vdW-DF2": null, "optB88-vdW": -10.62}, "why_null": {"vdW-DF2": "The slab doesn't keep its form in that functional, where atoms of the clean one moved by up to 1.8 Å."}}, "in_r²SCAN+rVV10": {"geometry": {"about": "A bond here is a distance within 0.4 Å of the sum of two covalent radii, or 0.3 Å with H.", "binding": "2 of its O are each bonded to 1 Ti of the surface; its Ru is bonded to 1 Si of the surface; 2 of its O are each bonded to 1 Si and 1 Ti of the surface. Within the slab 2 Si–Si and 2 Si–Ti bonds opened and 1 Si–Ti and 2 Si–Si bonds formed.", "bonds_to_the_surface": {"adsorbate O (which had bonds to 1 Ru) to surface Ti": {"ang": [1.73, 1.77, 2.03, 2.15], "bond_index_ICOBI": [1.41, 1.23, 0.48, 0.39]}, "adsorbate Ru (which had bonds to 4 O) to surface Si": {"ang": [2.25], "bond_index_ICOBI": [0.66]}, "adsorbate O (which had bonds to 1 Ru) to surface Si": {"ang": [1.66, 1.68], "bond_index_ICOBI": [0.79, 0.74]}}, "height_of_its_lowest_O_over_the_outermost_Si_and_Ti_ang": 1.14, "its_most_changed_bonds_free_and_adsorbed_ang": {"Ru–O": [[1.682, 2.113], [1.682, 2.081], [1.682, 2.049], [1.682, 1.984]]}, "largest_move_in_the_slab_but_for_H_ang": {"Si": 1.39}, "shortest_distance_to_its_periodic_images_ang": 8.97}, "parts_of_the_energy_eV": {"straining_the_slab": 1.83, "straining_the_adsorbate": 10.76, "joining_the_two_in_those_shapes": -23.09}, "rVV10's_term_within_the_whole_eV": -0.44, "bader_charges_e": {"warning": "Some basins in these runs were ill defined or lay off the nuclei, so these charges are less sure than usual.", "net_on_the_adsorbate's_atoms": -4.3, "at_its_closest_bonds_before_and_after": {"adsorbate Ru (which had bonds to 4 O)": [2.42, 0.59], "surface Ti": [1.23, 1.57], "adsorbate O (which had bonds to 1 Ru)": [-0.61, -0.99], "surface Si": [-0.58, -0.26]}}, "dipole_of_the_free_adsorbate_debye": 0.0, "work_function_clean_and_covered_eV": [3.84, 4.51], "d_band_centre_of_the_clean_site_from_the_fermi_level_eV": {"Ti": 0.97}, "vibrations": {"about": "Harmonic and unscaled. The slab is fixed but for atoms bonded to the adsorbate (unless 6.5 or more times as heavy as their partner), so some modes are partly the slab's. The zero-point change is with all of it fixed. The adsorbed list has only modes with over 12% of their kinetic energy on the adsorbate, so it may lack the Ru–Si stretching against the surface, in which mostly the slab's lighter atom moves. Modes against the surface are rough, and those under 100 cm⁻¹ aren't listed.", "free_per_cm": [987, 986, 986, 966, 363, 363, 363, 336, 336], "adsorbed_per_cm": [802, 764, 748, 695, 491, 466, 443, 440, 434, 429, 410, 305, 269, 265, 259, 253, 247, 241, 225, 219, 210, 207, 199, 183, 173, 163, 145, 138, 132, 115], "change_of_zero_point_energy_on_adsorption_eV": 0.01}, "other_relaxed_structures": [{"binding": "2 of its O are each bonded to 1 Ti of the surface; its Ru is bonded to 1 Si and 1 Ti of the surface; 2 of its O are each bonded to 1 Si and 1 Ti of the surface. Within the slab 1 Si–Si and 2 Si–Ti bonds opened and 2 Si–Si bonds formed.", "closest_bonds": ["adsorbate O (which had bonds to 1 Ru) to surface Ti, 1.75 Å", "adsorbate O (which had bonds to 1 Ru) to surface Ti, 1.75 Å"], "energy_from_the_same_zero_eV": -10.32}], "structure": {"about": "In Å, from the slab's nearest atom, with z along the outward normal.", "cell_ang": [[12.547, 0.0, 0.0], [-1.763, 12.492, 0.0], [0.0, 0.0, 23.0]], "adsorbate": ["Ru 1.75 2.46 0.74", "O 3.65 1.66 0.50", "O 2.62 4.23 0.93", "O -0.09 3.18 1.30", "O 1.22 0.44 1.04"], "nearest_atoms_of_the_slab": ["Si 0.00 0.00 0.00", "Si 4.69 2.28 -0.66", "Ti -0.77 3.38 -0.28", "Ti 3.48 4.79 -0.51", "Ti 2.68 0.21 -0.53", "Si 1.05 1.96 -1.34", "Si 0.82 5.55 -0.78", "Si 5.55 -0.48 -0.73", "Si 0.79 -2.19 -0.69", "Si 2.73 7.35 -0.71", "Si -2.27 1.09 -0.67", "Si 2.52 1.31 -2.92", "Ti 5.05 0.91 -2.79", "Si 4.03 3.54 -2.73", "Si -1.76 5.99 -0.59", "Si 6.36 4.16 -0.66", "Ti 7.32 1.68 -0.73", "Si -0.63 2.19 -2.88"]}}, "as_the_other_functionals_relaxed_it": {"rev-vdW-DF2": {"lattice_longer_by_percent": 0.6, "bond_from_its_O_to_Ti_ang": 1.75}, "optB88-vdW": {"lattice_longer_by_percent": 1.0, "bond_from_its_O_to_Ti_ang": 1.75}}, "orbital_levels_from_the_vacuum_eV": {"about": "An empty level within 1.2 eV of the vacuum is left out.", "r²SCAN+rVV10": {"free_adsorbate": {"highest_filled": -9.23, "lowest_empty": -5.73}}}, "notes_on_the_results": {"doubts": ["It counts as whole, but has 3 Ru–O bonds stretched by over 18%, and so has gone part of the way to a reaction."]}, "runs_below": "They are those on the slab with its adsorbate, and any that ran out of memory. The references' had like inputs, and are left out with their warnings. The first steps were stopped after six on purpose, which the DFT code can call a failure.", "run_times": ["relaxations with a learned potential, and not DFT (101 atoms): 30 s on one shared H100.", "search for poses with the learned potential PET-MAD-S 1.6.0 and D3 (101 atoms): 778 s on 16 vCPUs (Intel Xeon).", "r²SCAN+rVV10 first steps from several poses in the DFT code, 4 runs (101 atoms): 289 to 1,666 s each on 8 vCPUs (AMD EPYC, Intel Xeon).", "r²SCAN+rVV10 relaxation, 3 runs (101 atoms): 158 to 220 s each on 8 vCPUs (AMD EPYC).", "r²SCAN+rVV10 forces at displaced structures, for vibrations, in the DFT code (101 atoms): 6,108 s on 8 vCPUs (Intel Xeon).", "r²SCAN+rVV10 single point (101 atoms): 1,677 s on 16 vCPUs (Intel Xeon).", "r²SCAN+rVV10 single point, 2 runs (101 atoms): 359 to 495 s each on 8 vCPUs (AMD EPYC).", "run in the DFT code that needed more memory: 457 s on 8 vCPUs (AMD EPYC).", "rev-vdW-DF2 relaxation, 2 runs (101 atoms): 128 to 246 s each on 8 vCPUs (AMD EPYC, Intel Xeon).", "rev-vdW-DF2 single point, 2 runs (101 atoms): 117 to 169 s each on 8 vCPUs (AMD EPYC, Intel Xeon).", "vdW-DF2 relaxation, 2 runs (101 atoms): 227 to 357 s each on 8 vCPUs (AMD EPYC).", "vdW-DF2 single point, 2 runs (101 atoms): 218 to 220 s each on 8 vCPUs (Intel Xeon).", "optB88-vdW relaxation, 2 runs (101 atoms): 435 to 584 s each on 8 vCPUs (Intel Xeon).", "optB88-vdW single point, 2 runs (101 atoms): 112 to 117 s each on 8 vCPUs (AMD EPYC, Intel Xeon)."]}